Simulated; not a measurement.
{"formula": "Nb5W4", "space_group": "I4/mmm", "property": "electric field gradients and quadrupole couplings", "method": {"name": "r²SCAN", "program": "dft", "known_error": "In our tests on 74 crystals, 83 quadrupole couplings of various elements lay typically 10% from the measured ones, and within 25% four times in five, though small ones can be far off."}, "notes": ["The gradients are for atoms at rest. Vzz is the tensor's principal value of largest size. A coupling is the size of eQVzz/h, for the isotope's tabulated quadrupole moment Q (Stone, IAEA, INDC(NDS)-0833, 2021). A site's number counts its element's sites in the structure's order.", "Spin–orbit coupling is left out, which can move the gradients at and beside W. In our tests it moved some heavy elements' by next to nothing, and Bi's in Bi₂Se₃ by over half.", "We haven't compared a gradient at W with measurement, so the known error doesn't cover it."], "caution": "Some of these results are doubtful; see the notes after them.", "values": {"sites": {"Nb1": {"Vzz_1e21_V_per_m2": 0.32, "asymmetry": 0.0, "Vzz_axis": "along c", "isotope": "93Nb", "quadrupole_coupling_size_MHz": 2.49, "highest_NQR_line_MHz": 0.416}, "Nb2": {"Vzz_1e21_V_per_m2": -1.01, "asymmetry": 0.82, "Vzz_axis": "at right angles to c", "isotope": "93Nb", "quadrupole_coupling_size_MHz": 7.78, "highest_NQR_line_MHz": 1.22}, "W": {"Vzz_1e21_V_per_m2": 4.69, "asymmetry": 0.81}}}, "structure": {"cell": {"a": 9.732, "c": 3.221}, "sites": [["Nb", "2a", 0, 0, 0], ["Nb", "8i", 0.3278, 0, 0], ["W", "8h", 0.3311, 0.3311, 0]], "relaxed_in": "r²SCAN", "starting_structure": "a calculated one from the Alexandria database"}, "ground_state": {"method": "r²SCAN", "program": "dft", "energy_above_hull_meV_per_atom": 14, "magnetic_order": "none"}, "notes_on_the_results": {"notes": ["At Nb1, a coarser mesh of k-points changes the gradient by 6%.", "At Nb2, a coarser mesh of k-points changes the gradient by 10%.", "By Löwdin's projections, Nb1's d orbitals hold 4.33 electrons, and dxy + dx²−y² − (dxz + dyz)/2 − dz² is 0.00, with z along the axis of Vzz; Nb2's d orbitals hold 4.37 electrons, and dxy + dx²−y² − (dxz + dyz)/2 − dz² is +0.02, with z along the axis of Vzz. These counts move charge from anions to cations, so they compare only between sites with like neighbours, and to about 0.03 electron. A positive imbalance makes Vzz more positive, but uneven p orbitals, which aren't counted, often outweigh it.", "At W, a coarser mesh of k-points may change the gradient by up to a quarter, or by 0.04 × 10²¹ V/m² where it is small.", "Where the asymmetry is near 1, Vzz's sign and axis say little."]}, "run_times": {"this_property": ["r²SCAN single point with electric field gradients (9 atoms, 2,592 k-points): 16 s on 16 vCPUs (AMD EPYC).", "r²SCAN single point with electric field gradients (9 atoms, 1,280 k-points): 18 s on 4 vCPUs (AMD EPYC).", "r²SCAN single point (9 atoms, 648 k-points): 20 s on 4 vCPUs (AMD EPYC).", "Together these used 6.8 vCPU-minutes."]}}